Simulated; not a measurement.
{"material": "amorphous SiO₂/largely crystalline HfO₂ with an oxide layer of 75% Al and 25% Sr", "family": "dipole layers between amorphous silica and largely crystalline hafnia", "design": {"dopant": "Al", "codopant": "Sr", "share": 25}, "added_cations_1e14_per_cm2": {"Al": 5.44, "Sr": 1.81}, "method": "Learned potentials made this structure. NEP89 quenched the two films, and PET-MAD relaxed them, and then, with every mass set to 25 u, melted the middle of the stack at 5000 K, held it at 3200 K for 4.5 ps, cooled it to 1400 K in 9 ps and then to 100 K, and relaxed it. r²SCAN at 500 eV (PAW, Γ point, dipole correction) then relaxed it for up to 12 steps, towards 0.12 eV/Å. Atoms tagged 0 stayed where the potentials put them, and those tagged 2 moved as one body. The undoped stacks' and crystalline oxides' values were calculated beforehand in the DFT code, with the same PAW files. A threshold shift is the vacuum step of a blank, which is the same stack with a layer of HfO₂, less this stack's.", "check_against_measurements": "This method missed its check: for six elements, differences between mean shifts were 0.32 V off, where 0.25 was allowed and predicting no change gives 0.44. That supports a large change's direction, and not its size. The other quantities are unchecked. Measured with Al alone, in other stacks: +40 mV for each 10¹⁴/cm² (Suarez-Segovia et al., IEEE Electron Device Letters), and +0.12 V for 0.56 nm of its oxide (Zheng et al., IEEE Transactions on Electron Devices, 2022). Measured with Sr alone, in other stacks: the most negative of five caps of unknown dose (Kirsch et al., Applied Physics Letters, 2008), whose shifts were 0.25 to 0.6 V in size (Sivasubramani et al., VLSI Symposium 2007).", "limits": "There is no silicon channel, gate metal or fixed charge, and the layer was put at the interface by hand. The potentials have no explicit long-range electrostatics. PET-MAD's energies favour large dipoles more than r²SCAN's do, so it probably exaggerates differences between layers. The slab's free faces can set its gap. The melt's height is fixed by an assumed volume for each oxide, which the added thickness mostly repeats.", "note": "This is one small glass. Its step scatters from glass to glass by 0.6 to 1.2 V, depending on the layer, so only the mean of many is a prediction. A state's shares are as the DFT code divides it among the atoms, and another division would give other shares.", "zero_of_the_shifts": "The blank only adds HfO₂ to HfO₂, which should shift nothing, yet its vacuum step lies 0.26 ± 0.05 V from that of the stack with no layer, for an unknown cause. So the zero of these shifts is unsure by about that much, and those from the blank were mostly more negative than the measured ones. This layer's mean shift is negative from the blank and positive from the stack with no layer, so the calculation doesn't show which way it moves a threshold.", "threshold_shift_of_all_cells_V": {"mean": -0.218, "standard_error": 0.081, "cells": 128, "mean_from_the_stack_with_no_layer": 0.046}, "r2SCAN": {"vacuum_step_hafnia_less_silica_eV": 1.617, "slab_gap_eV": 3.614, "highest_filled_state_shares": {"Si": 0.0, "O": 0.95, "Hf": 0.05, "Al": 0.0, "Sr": 0.0}, "lowest_empty_state_shares": {"Si": 0.22, "O": 0.69, "Hf": 0.01, "Al": 0.03, "Sr": 0.04}, "threshold_shift_V": -2.013, "largest_force_left_eV_per_angstrom": 0.084, "dopants": {"Al": {"effective_coordination_number": 3.77, "oxygen_bond_angstrom": 1.759, "share_of_its_oxygens_on_Si": 0.47, "share_of_its_oxygens_on_Hf": 0.53}, "Sr": {"effective_coordination_number": 5.88, "oxygen_bond_angstrom": 2.653, "share_of_its_oxygens_on_Si": 0.64, "share_of_its_oxygens_on_Hf": 0.43}}, "Si_O_Si_bridges": 41, "oxygens_on_one_Si": 14, "O_O_bonds": 0}, "structure_from_the_learned_potentials": {"cell_angstrom": [10.5, 10.5, 30.0], "elements": "Si O O Si Si Si Si O O Si Si O Si O O O O O O Si O O Si O O O O Si O Si O Si O O O O O O Si O O O Si O Si O Si Si O Si O Si Si O O Si O O O O O O O Si O Si O O O O O O O O O O Hf O O O O O O Hf Hf O Hf Hf Hf Hf O Hf O O Hf Hf Hf O O O O O O Hf Hf O O O O O O O Hf O O Hf O O O O O Hf O Hf O O O O O O O Hf O Hf O Hf Hf O O O Hf O Hf Hf Al O O Al Sr O O O O Al Sr Al O O Al Al O O O", "tags": "1110011111001010100011011001101010001010101110000111001010011011011101011112112112111111121112112111212211211121221112212111221212211211211122111111111111111111111", "positions_angstrom": [[10.326, 1.391, 13.654], [4.198, 4.45, 10.785], [4.377, 9.014, 14.132], [3.596, 3.694, 6.821], [5.059, 10.08, 8.641], [9.116, 3.905, 12.227], [2.445, 6.739, 12.332], [0.036, 4.331, 11.606], [4.882, 9.234, 16.657], [4.426, 8.993, 12.536], [6.963, 6.134, 8.408], [6.933, 4.547, 8.699], [0.346, 9.964, 11.263], [4.485, 0.013, 5.43], [6.18, 5.802, 11.934], [4.47, 0.942, 7.944], [1.325, 1.885, 13.974], [0.477, 1.61, 8.088], [4.698, 9.013, 7.493], [1.615, 8.083, 7.28], [3.749, 5.907, 12.89], [10.268, 5.858, 9.53], [4.222, 6.594, 6.774], [8.553, 5.906, 15.755], [8.043, 3.568, 11.004], [10.227, 4.294, 7.43], [6.672, 10.283, 8.807], [4.624, 10.12, 15.32], [4.29, 0.134, 12.192], [5.058, 1.201, 6.427], [9.293, 2.455, 12.923], [3.952, 9.093, 6.029], [10.022, 10.422, 9.93], [4.401, 7.62, 5.493], [2.312, 8.982, 6.07], [0.42, 6.954, 7.207], [3.104, 8.2, 12.016], [8.428, 6.353, 7.706], [4.324, 3.173, 9.824], [5.656, 6.439, 7.516], [1.842, 0.033, 11.056], [4.059, 3.789, 8.368], [3.361, 0.421, 10.863], [3.427, 1.95, 10.38], [7.274, 3.276, 9.611], [4.502, 2.638, 5.977], [7.608, 0.792, 7.908], [0.862, 3.185, 7.905], [8.03, 2.126, 8.78], [6.812, 7.213, 11.411], [5.766, 8.415, 11.836], [0.838, 4.968, 10.357], [9.959, 5.845, 7.946], [2.048, 3.235, 6.805], [0.28, 8.402, 11.647], [10.395, 0.1, 8.342], [6.891, 7.032, 9.78], [1.39, 3.783, 9.331], [3.802, 5.15, 6.172], [4.112, 9.85, 9.892], [3.213, 0.411, 15.494], [8.996, 0.065, 7.479], [1.433, 6.655, 13.602], [4.83, 4.964, 12.164], [0.916, 9.347, 8.08], [9.77, 5.967, 16.828], [5.855, 2.602, 10.095], [5.838, 0.604, 14.802], [6.688, 1.162, 6.592], [1.927, 5.979, 10.993], [2.917, 7.122, 7.688], [8.216, 7.516, 12.096], [6.614, 9.85, 18.986], [1.352, 3.479, 19.96], [0.851, 6.072, 19.531], [6.757, 0.188, 24.57], [4.856, 2.591, 18.349], [9.107, 2.405, 19.92], [8.687, 5.965, 22.93], [6.42, 1.62, 17.431], [9.622, 0.923, 15.015], [9.951, 3.924, 22.188], [9.726, 8.303, 14.551], [7.963, 0.829, 18.778], [8.029, 3.781, 18.84], [4.203, 0.62, 18.253], [8.278, 8.274, 15.97], [2.215, 0.469, 18.694], [0.155, 2.317, 21.203], [5.284, 5.765, 23.439], [6.708, 7.866, 20.34], [5.646, 2.137, 21.625], [2.877, 4.268, 14.943], [3.597, 9.356, 23.398], [4.727, 9.346, 19.079], [10.39, 5.901, 21.498], [7.623, 7.543, 22.223], [0.696, 3.018, 16.399], [8.82, 2.148, 17.483], [8.439, 9.778, 17.275], [6.669, 4.766, 24.413], [2.787, 5.297, 17.813], [0.389, 7.466, 22.693], [5.517, 9.807, 23.379], [2.704, 6.814, 19.221], [4.661, 2.828, 15.978], [7.431, 2.631, 22.48], [6.184, 5.976, 21.724], [0.746, 5.86, 16.189], [3.996, 5.368, 20.099], [2.009, 2.428, 22.314], [6.614, 2.241, 19.725], [2.761, 0.5, 22.142], [6.082, 7.835, 23.55], [9.645, 4.722, 17.859], [5.906, 6.003, 19.715], [4.696, 7.298, 18.465], [6.402, 0.22, 21.762], [4.643, 4.052, 22.416], [9.277, 7.607, 20.719], [3.53, 6.496, 23.941], [2.975, 4.019, 21.358], [3.345, 6.986, 15.728], [8.211, 8.339, 19.003], [8.565, 9.222, 22.841], [9.909, 0.756, 22.285], [3.774, 10.335, 20.562], [8.922, 2.352, 24.519], [2.506, 8.925, 18.441], [1.858, 5.591, 21.907], [4.477, 1.242, 22.966], [1.264, 4.195, 18.107], [7.058, 7.326, 17.576], [8.199, 0.88, 23.4], [9.175, 9.988, 19.828], [10.18, 9.338, 21.615], [8.323, 4.007, 23.614], [1.237, 0.666, 20.39], [3.271, 7.755, 20.905], [4.126, 2.607, 20.26], [2.48, 7.623, 22.697], [1.476, 9.555, 22.446], [2.452, 2.321, 15.653], [5.293, 7.227, 16.332], [10.136, 1.575, 16.55], [6.62, 8.014, 15.044], [9.662, 7.464, 17.481], [2.142, 5.88, 15.115], [6.585, 1.77, 12.696], [7.194, 3.113, 14.857], [0.877, 0.469, 17.197], [8.481, 4.931, 13.258], [2.704, 2.519, 17.795], [4.66, 4.206, 14.862], [1.464, 8.84, 16.032], [6.281, 1.997, 15.792], [10.217, 0.167, 12.579], [5.077, 3.713, 13.172], [9.702, 7.85, 12.895], [7.53, 4.848, 14.751], [7.936, 5.349, 19.933], [6.072, 4.376, 18.325], [5.849, 5.431, 15.24]]}, "structure_after_r2SCAN": {"cell_angstrom": [10.5, 10.5, 30.0], "elements": "Si O O Si Si Si Si O O Si Si O Si O O O O O O Si O O Si O O O O Si O Si O Si O O O O O O Si O O O Si O Si O Si Si O Si O Si Si O O Si O O O O O O O Si O Si O O O O O O O O O O Hf O O O O O O Hf Hf O Hf Hf Hf Hf O Hf O O Hf Hf Hf O O O O O O Hf Hf O O O O O O O Hf O O Hf O O O O O Hf O Hf O O O O O O O Hf O Hf O Hf Hf O O O Hf O Hf Hf Al O O Al Sr O O O O Al Sr Al O O Al Al O O O", "tags": "1110011111001010100011011001101010001010101110000111001010011011011101011112112112111111121112112111212211211121221112212111221212211211211122111111111111111111111", "positions_angstrom": [[10.257, 1.281, 13.636], [4.164, 4.408, 10.776], [4.272, 8.882, 14.115], [3.596, 3.694, 6.821], [5.059, 10.08, 8.641], [9.067, 3.827, 12.231], [2.42, 6.659, 12.344], [-0.018, 4.288, 11.608], [4.758, 9.039, 16.635], [4.378, 8.902, 12.53], [6.963, 6.134, 8.408], [6.933, 4.547, 8.699], [0.315, 9.896, 11.243], [4.485, 0.013, 5.43], [6.144, 5.744, 11.889], [4.47, 0.942, 7.944], [1.258, 1.746, 13.937], [0.477, 1.61, 8.088], [4.698, 9.013, 7.493], [1.615, 8.083, 7.28], [3.726, 5.832, 12.892], [10.251, 5.833, 9.529], [4.222, 6.594, 6.774], [8.42, 5.744, 15.74], [8.023, 3.534, 10.984], [10.227, 4.294, 7.43], [6.672, 10.283, 8.807], [4.52, 9.963, 15.326], [4.233, 0.047, 12.194], [5.058, 1.201, 6.427], [9.246, 2.362, 12.887], [3.952, 9.093, 6.029], [9.998, 10.389, 9.91], [4.401, 7.62, 5.493], [2.312, 8.982, 6.07], [0.42, 6.954, 7.207], [3.074, 8.106, 11.967], [8.428, 6.353, 7.706], [4.3, 3.136, 9.823], [5.656, 6.439, 7.516], [1.808, -0.027, 11.011], [4.059, 3.789, 8.368], [3.33, 0.372, 10.868], [3.407, 1.903, 10.37], [7.247, 3.265, 9.608], [4.502, 2.638, 5.977], [7.608, 0.792, 7.908], [0.862, 3.185, 7.905], [8.03, 2.126, 8.78], [6.788, 7.162, 11.414], [5.742, 8.366, 11.831], [0.801, 4.931, 10.375], [9.959, 5.845, 7.946], [2.048, 3.235, 6.805], [0.25, 8.334, 11.614], [10.395, 0.1, 8.342], [6.874, 7.026, 9.771], [1.39, 3.783, 9.331], [3.802, 5.15, 6.172], [4.101, 9.833, 9.872], [3.112, 0.259, 15.489], [8.996, 0.065, 7.479], [1.37, 6.557, 13.575], [4.809, 4.896, 12.163], [0.916, 9.347, 8.08], [9.635, 5.757, 16.814], [5.833, 2.572, 10.051], [5.741, 0.445, 14.807], [6.688, 1.162, 6.592], [1.905, 5.919, 10.991], [2.917, 7.122, 7.688], [8.206, 7.438, 12.073], [6.47, 9.577, 18.968], [1.156, 3.154, 19.948], [0.703, 5.761, 19.499], [6.553, -0.141, 24.558], [4.689, 2.315, 18.387], [8.923, 2.114, 19.899], [8.483, 5.635, 22.918], [6.261, 1.383, 17.43], [9.518, 0.785, 14.962], [9.747, 3.595, 22.176], [9.657, 8.181, 14.544], [7.811, 0.56, 18.76], [7.862, 3.504, 18.809], [4.068, 0.349, 18.28], [8.162, 8.081, 15.944], [2.079, 0.213, 18.706], [-0.043, 1.99, 21.206], [5.08, 5.435, 23.427], [6.515, 7.558, 20.308], [5.444, 1.812, 21.624], [2.764, 4.105, 14.874], [3.393, 9.026, 23.386], [4.589, 9.065, 19.088], [10.182, 5.577, 21.502], [7.419, 7.213, 22.212], [0.571, 2.795, 16.38], [8.672, 1.904, 17.453], [8.302, 9.565, 17.248], [6.465, 4.436, 24.401], [2.579, 5.042, 17.735], [0.185, 7.136, 22.682], [5.313, 9.478, 23.367], [2.54, 6.536, 19.175], [4.542, 2.658, 15.922], [7.227, 2.302, 22.468], [5.983, 5.644, 21.7], [0.578, 5.686, 16.108], [3.792, 5.027, 20.038], [1.805, 2.098, 22.302], [6.43, 1.974, 19.731], [2.557, 0.17, 22.13], [5.878, 7.506, 23.538], [9.481, 4.485, 17.806], [5.706, 5.692, 19.716], [4.552, 7.016, 18.437], [6.198, -0.109, 21.75], [4.439, 3.722, 22.404], [9.083, 7.288, 20.707], [3.326, 6.167, 23.93], [2.77, 3.694, 21.356], [3.219, 6.812, 15.711], [8.036, 8.066, 18.999], [8.362, 8.892, 22.829], [9.706, 0.427, 22.273], [3.59, 10.018, 20.548], [8.718, 2.022, 24.507], [2.366, 8.663, 18.412], [1.654, 5.261, 21.895], [4.273, 0.913, 22.954], [1.081, 3.937, 18.134], [6.92, 7.136, 17.5], [7.995, 0.551, 23.388], [8.998, 9.694, 19.823], [9.978, 9.012, 21.618], [8.119, 3.678, 23.603], [1.062, 0.354, 20.382], [3.083, 7.412, 20.89], [3.91, 2.267, 20.265], [2.276, 7.294, 22.685], [1.272, 9.225, 22.434], [2.357, 2.162, 15.649], [5.181, 7.057, 16.301], [10.009, 1.356, 16.54], [6.512, 7.854, 14.994], [9.523, 7.24, 17.49], [2.022, 5.7, 15.122], [6.614, 1.648, 12.794], [7.101, 2.946, 14.886], [0.732, 0.243, 17.203], [8.369, 4.793, 13.269], [2.574, 2.272, 17.778], [4.541, 4.047, 14.826], [1.336, 8.636, 16.045], [6.164, 1.833, 15.816], [10.148, 0.08, 12.537], [5.051, 3.619, 13.132], [9.695, 7.762, 12.885], [7.412, 4.684, 14.76], [7.773, 5.067, 19.904], [5.909, 4.098, 18.311], [5.735, 5.258, 15.213]]}, "run_times": ["melt and quench of 2 cells with the learned potential PET-MAD, 64 runs (163 atoms): 3,071 to 5,896 s each on 4 vCPUs (AMD EPYC, Intel Xeon).", "r²SCAN relaxation, 128 runs (163 atoms): 116 to 960 s each on 16 vCPUs (AMD EPYC, Intel Xeon).", "HSE06 single point, 4 runs (163 atoms): 497 to 855 s each on 16 vCPUs (AMD EPYC, Intel Xeon)."]}